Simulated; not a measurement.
{"formula": "Bi", "space_group": "Pm-3m", "property": "relaxed structure and formation energy", "method": {"name": "r²SCAN+rVV10", "program": "dft", "known_error": "On elements in our tests, it missed measured volumes by 1.5% on average. Its competing phases and elements may have used any of our builds. Put on one zero, their energies agreed within 0.13 meV per atom in nine of ten, but about one magnetic run in fifty ended in another state."}, "notes": ["The values with spin–orbit coupling rest on a further run, with no atom moved. All the others leave it out.", "The hull is built from a list of measured and predicted phases of these elements, in the same method. Most of those were relaxed by a learned potential and then loosely by DFT, which in a few left the potential's cell as it was.", "Without spin–orbit coupling, which lowers free atoms of Tl, Pb, Bi and Po, the cohesive energy is too high.", "The states at the Fermi level are averaged over about 0.1 eV.", "The formation energy is relative to rhombohedral Bi."], "structure": {"cell": {"a": 3.233}, "sites": [["Bi", "1a", 0, 0, 0]], "relaxed_in": "r²SCAN+rVV10", "before_relaxation": {"source": "a calculated one from the Alexandria database", "space_group": "Pmma", "cell": {"a": 6.475, "b": 3.272, "c": 3.296}, "sites": [["Bi", "2e", 0.25, 0, 0.0788]]}}, "values": {"formation_energy_eV_per_atom": 0.052, "energy_above_hull_meV_per_atom": 53, "cohesive_energy_eV_per_atom": 2.49, "band_gap_eV": 0.0, "states_at_fermi_level_per_eV_per_atom": 0.52, "unenhanced_sommerfeld_coefficient_mJ_per_K2_per_mol_of_atoms": 1.24, "density_g_per_cm3": 10.27, "volume_Å3_per_atom": 33.81, "magnetic_order": "none", "formation_energy_with_spin_orbit_eV_per_atom": 0.062, "band_gap_with_spin_orbit_eV": 0.0, "states_at_fermi_level_with_spin_orbit_per_eV_per_atom": 0.56, "dimensions_of_bonding": 3, "is_polar": false, "nearest_neighbours_Å": {"Bi–Bi": 3.23}, "neighbours": {"Bi": "6 Bi at 3.23 Å [octahedron]"}}, "measured": ["Measured at 298 K, in space group R-3m: a = 4.546 Å and c = 11.862 Å (Schiferl and Barrett, Journal of Applied Crystallography, 1969; COD 9009658). The relaxed volume is 4.5% smaller. The relaxed crystal is more symmetric than the measured one: its cell's shape differs by strains of up to 4.2%, and its atoms are displaced by up to 0.19 Å. The measured crystal has twice as many atoms in its primitive cell.", "The measured positron lifetime in the perfect crystal is 236 ps, from the mean of published values, for the crystal whose published structure has space group R-3m (assessed by Zhang et al., arXiv:1510.06471, 2015).", "The measured bulk modulus is 34.2 GPa, at 4.2 K, from ultrasonic wave velocities, on a single crystal, for the crystal whose published structure has space group R-3m (assessed by Arnaud et al., arXiv:1602.08959, 2016).", "The measured isotropic shear modulus is 11.9 GPa, at room temperature, on a polycrystal, for the crystal whose published structure has space group R-3m (quoted by Berryman, Journal of the Mechanics and Physics of Solids, 2004).", "The measured isotropic Poisson's ratio is 0.33, at room temperature, for the crystal whose published structure has space group R-3m (quoted by Wikipedia).", "The measured Debye temperature is 120 K, in the low-temperature limit, for the crystal whose published structure has space group R-3m (quoted by KnowledgeDoor's Elements Handbook).", "The measured pressure of the first change of structure is about 2.5 GPa, to monoclinic Bi-II, at room temperature, for the crystal whose published structure has space group R-3m (quoted by Brown et al., Science Advances, 2018).", "The measured melting point is 544 K, for the crystal whose published structure has space group R-3m (quoted by Prakash et al., arXiv:1603.04310, 2016).", "The measured heat capacity is 25.5 J/(K·mol of atoms), at 298 K, from a thermochemical table, for the crystal whose published structure has space group R-3m (quoted by the CRC Handbook of Chemistry and Physics, 2000).", "The measured standard entropy is 56.7 J/(K·mol of atoms), at 298 K, from a thermochemical table, for the crystal whose published structure has space group R-3m (quoted by the CRC Handbook of Chemistry and Physics, 2000).", "The measured linear thermal expansion is 13.1 × 10⁻⁶/K, at 293 K, from the expansions along both axes, on single crystals, for the crystal whose published structure has space group R-3m (assessed by Corruccini and Gniewek, NBS Monograph 29, 1961).", "The measured Grüneisen parameter is about 1, at room temperature, from the thermal expansion, on single crystals, for the crystal whose published structure has space group R-3m (White, Journal of Physics C: Solid State Physics, 1972).", "The measured highest Raman-active phonon that isn't an LO mode is 97 cm⁻¹, by Raman spectroscopy, on a single crystal, for the crystal whose published structure has space group R-3m (Yu et al., arXiv:2311.01321, 2023).", "The measured resistivity is 107 μΩ cm, at 273 K, for the crystal whose published structure has space group R-3m (quoted by Wikipedia).", "The measured superconducting critical temperature is 0.00053 K, by magnetic susceptibility, on a single crystal, for the crystal whose published structure has space group R-3m (Prakash et al., arXiv:1603.04310, 2016).", "The measured work function is 4.34 eV, from the energies of photoelectrons, on a crystalline evaporated film, for the crystal whose published structure has space group R-3m (Apker et al., Physical Review, 1949).", "The measured quadrupole coupling of its Bi atoms is 48.8 MHz, for ²⁰⁹Bi, at 300 K, by nuclear quadrupole resonance, on a polycrystal, for the crystal whose published structure has space group R-3m (quoted by Vianden, in a table of electric field gradients in metals).", "Measured on Bi (R-3m): Sommerfeld coefficient 0.008 mJ/(K²·mol of atoms).", "Measured on Bi (phase not stated): band gap 0.8 eV (monolayer, planar honeycomb bonded to SiC(0001), topologically nontrivial gap).", "Measured on Bi (R-3m): cohesive energy 49.7 kcal/mol (heat of atomization).", "Measured on Bi (R-3m): cohesive energy 210 kJ/mol, or 2.18 eV per atom (atomization enthalpy at 0 K).", "Measured on Bi (R-3m): cohesive energy 2.15 eV per atom (0 K).", "Measured on Bi (phase not stated): density 9.8 g/cm³ (solid phase).", "Measured on Bi (native bismuth, R-3m): density 9.8 g/cm³.", "Measured on Bi (R-3m): volume 35.38 Å³/atom (diffraction).", "Measured on Bi (R-3m): volume 35.39 Å³/atom (diffraction)."], "notes_on_the_results": {"notes": ["DFT reaches this structure both by itself and after a learned potential has taken the relaxation's first steps. No distortion of lower symmetry was looked for, except any that an order of spins or orbitals brings, so the crystal may be unstable against one.", "The crystal's relaxation began in space group Pmma with 2 atoms in the primitive cell, and ended within 0.03 Å of the higher symmetry of space group Pm-3m.", "The crystal lies 53 meV per atom above another structure of this formula, a measured one (COD 9009658) in space group R-3m. That structure has a formation energy of 0.000 eV per atom and 35.3 Å³ per atom, and is listed with 2 atoms in its primitive cell. On its own mesh of k-points, that structure's gap is zero in r²SCAN+rVV10.", "No moments survive from a start with parallel spins."]}, "run_times": {"relaxation_and_ground_state": ["The learned potential PET-MAD, first guess at the structure, which DFT may not use (2 atoms): 15 s on 4 vCPUs (AMD EPYC).", "r²SCAN+rVV10 single point, 3 runs (spin-polarised): from 8 s (1 atom, 256 k-points) to 9 s (2 atoms, 144 k-points) on 4 vCPUs (AMD EPYC), summing to 26 s.", "r²SCAN+rVV10 relaxation, 5 runs: from 5 s (1 atom, 2,916 k-points, 3 steps) to 24 s (2 atoms, 1,296 k-points, 8 steps) on 4 vCPUs (AMD EPYC), summing to 68 s.", "r²SCAN+rVV10 relaxation (2 atoms, 3,150 k-points, 4 steps): 11 s on 16 vCPUs (AMD EPYC).", "r²SCAN+rVV10 single point with band energies (1 atom, 1,372 k-points, bands at 204 k-points): 4 s on 4 vCPUs (AMD EPYC).", "r²SCAN+rVV10 single point with density of states (1 atom, 4,000 k-points): 5 s on 4 vCPUs (AMD EPYC).", "r²SCAN+rVV10+SOC single point with density of states (1 atom, 4,000 k-points): 12 s on 4 vCPUs (AMD EPYC).", "Together these used 12 vCPU-minutes."]}}